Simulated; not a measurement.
{"formula": "Ca2LaGeN", "space_group": "P4/mmm", "property": "relaxed structure and formation energy", "method": {"name": "r²SCAN", "program": "dft", "known_error": "On compounds other than oxides and halides in our tests, it missed measured formation enthalpies by 0.06 eV per atom and volumes by 1.6% on average. Its competing phases and elements may have used one too. Put on one zero, their energies agreed within 0.13 meV per atom in nine of ten, but about one magnetic run in fifty ended in another state."}, "notes": ["A learned potential took the relaxation's first steps, and DFT finished it. No distortion of lower symmetry was looked for, except any that an order of spins or orbitals brings, so the crystal may be unstable against one.", "The hull is built from a list of measured and predicted phases of these elements, in the same method. Most of those were relaxed by a learned potential and then loosely by DFT, which in a few left the potential's cell as it was.", "The states at the Fermi level are averaged over about 0.1 eV.", "Our list of phases has no other structure of this formula, so none was compared."], "caution": "Some of these results are doubtful; see the notes after them.", "structure": {"cell": {"a": 4.802, "c": 5.012}, "sites": [["Ca", "2e", 0, 0.5, 0.5], ["La", "1a", 0, 0, 0], ["Ge", "1c", 0.5, 0.5, 0], ["N", "1b", 0, 0, 0.5]], "relaxed_in": "r²SCAN", "before_relaxation": {"source": "a calculated one from the Alexandria database", "space_group": "P4/mmm", "cell": {"a": 4.826, "c": 5.024}, "sites": [["Ca", "2e", 0, 0.5, 0.5], ["La", "1a", 0, 0, 0], ["Ge", "1c", 0.5, 0.5, 0], ["N", "1b", 0, 0, 0.5]]}}, "values": {"formation_energy_eV_per_atom": -1.072, "energy_above_hull_meV_per_atom": 0, "cohesive_energy_eV_per_atom": 4.43, "band_gap_eV": 0.0, "states_at_fermi_level_per_eV_per_atom": 0.02, "unenhanced_sommerfeld_coefficient_mJ_per_K2_per_mol_of_atoms": 0.05, "density_g_per_cm3": 4.39, "volume_Å3_per_atom": 23.12, "magnetic_order": "none", "dimensions_of_bonding": 3, "is_polar": false, "nearest_neighbours_Å": {"Ca–N": 2.4, "La–N": 2.51, "La–Ge": 3.4}, "neighbours": {"Ca": "2 N at 2.40 Å (180° apart), 4 Ca at 3.40 Å, 4 La at 3.47 Å and 4 Ge at 3.47 Å", "La": "2 N at 2.51 Å (180° apart), 4 Ge at 3.40 Å and 8 Ca at 3.47 Å", "Ge": "4 La at 3.40 Å and 8 Ca at 3.47 Å [cuboctahedron]", "N": "4 Ca at 2.40 Å and 2 La at 2.51 Å [NCa₄La₂ octahedron]"}, "lowest_mixture_of_other_formulas": [{"formula": "Ca2Ge", "space_group": "Pnma", "share_of_atoms": 0.6, "formation_energy_eV_per_atom": -0.723, "structure_is_from": "the Materials Project"}, {"formula": "LaN", "space_group": "I4mm", "share_of_atoms": 0.4, "formation_energy_eV_per_atom": -1.531, "structure_is_from": "our own calculations"}], "energy_above_that_mixture_meV_per_atom": -26}, "notes_on_the_results": {"notes": ["The formation energy is relative to fcc Ca, double hcp La, diamond Ge and N₂ molecules.", "The LaN in the mixture lies 12 meV per atom below a measured form, which is in space group Fm-3m (COD 1537959).", "The relaxed crystal is itself among the listed phases, one from Alexandria.", "No moments survive from a start with parallel spins.", "It has no gap, as the valence and conduction bands overlap, by at least 0.39 eV.", "Its bands, in r²SCAN, touch or overlap only slightly, and that functional can close a real gap."]}, "run_times": {"relaxation_and_ground_state": ["The learned potential PET-MAD, first guess at the structure, which DFT may not use (5 atoms): 12 s on 4 vCPUs (AMD EPYC).", "r²SCAN single point, 4 runs (5 atoms): from 8 s (288 k-points, light settings) to 12 s (288 k-points, spin-polarised, light settings) on 4 vCPUs (AMD EPYC), summing to 40 s.", "r²SCAN relaxation (5 atoms, 320 k-points, 4 steps): 17 s on 4 vCPUs (AMD EPYC).", "r²SCAN single point with band energies, 3 runs (5 atoms, 360 k-points): from 8 s (bands at 14 k-points) to 10 s (bands at 12 k-points) on 4 vCPUs (AMD EPYC), summing to 28 s.", "r²SCAN single point with band energies (5 atoms, 360 k-points, bands at 559 k-points): 13 s on 16 vCPUs (AMD EPYC).", "Together these used 9.9 vCPU-minutes."]}}